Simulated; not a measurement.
{"formula": "Pb2VOF6", "space_group": "C2/c", "property": "band gap and magnetic moments under pressure", "method": {"name": "r²SCAN+U (U = 1 eV on V), from cells of slightly less and more volume with the shape and atoms relaxed, at 0 K", "program": "dft", "known_error": "In our tests of r²SCAN on nine mostly stiff crystals without moments, the gap's dE/d ln V was on average 1.0 eV from the measured one and its dE/dP 7 meV per GPa, though a soft crystal's error per GPa can be many times that, and those tests say nothing of a magnet's slopes."}, "notes": ["The slopes leave out spin–orbit coupling, which can change them.", "The remaining notes are on the crystal's structure and ground state.", "In our tests on five chlorides and bromides, the gap in r²SCAN with a U was up to 1.5 eV too narrow. We have tested no fluoride, whose gap may be several eV too narrow.", "r²SCAN+U can choose the wrong magnetic order, or give one to a crystal that really has none.", "A U can give moments to a compound with one d electron that really has none, as it does the metal SrVO₃, and VO₂, whose ions really pair."], "caution": "Some of these results are doubtful; see the notes after them.", "values": {"gap_slope_with_pressure_meV_per_GPa": -2.5, "gap_slope_with_log_volume_eV": 0.13, "least_direct_gap_slope_with_log_volume_eV": 0.22, "log_moment_slope_with_log_volume": 0.04, "hydrostatic_bulk_modulus_GPa": 50.7}, "structure": {"cell": {"a": 5.668, "b": 15.915, "c": 13.057, "beta": 92.11}, "sites": [["Pb", "8f", 0.2048, 0.0134, 0.127], ["Pb", "8f", 0.2247, 0.328, 0.1416], ["V", "8f", 0.2127, 0.3266, 0.5902], ["O", "8f", 0.1521, 0.1007, 0.3438], ["F", "4e", 0, 0.419, 0.25], ["F", "4e", 0, 0.9181, 0.25], ["F", "8f", 0.0418, 0.2244, 0.4901], ["F", "8f", 0.1033, 0.333, 0.8704], ["F", "8f", 0.111, 0.3929, 0.472], ["F", "8f", 0.1208, 0.0575, 0.9524], ["F", "8f", 0.2449, 0.2689, 0.3222]], "relaxed_in": "r²SCAN+U (U = 1 eV on V)", "starting_structure": "a measured one from the Crystallography Open Database"}, "ground_state": {"method": "r²SCAN+U", "program": "dft", "energy_above_hull_meV_per_atom": 0, "band_gap_eV": 2.24, "band_gap_with_spin_orbit_eV": 2.19, "magnetic_order": "ferromagnetic", "kind_of_order_is_decided_in_this_method": false}, "notes_on_the_results": {"notes": ["With 2% less and more volume (steps of 0.02 in ln V), and the shape and atoms relaxed, in the same magnetic order, the pressure changes by +1.08 and −0.94 GPa, which is a bulk modulus of 50.7 GPa. Each 1% of volume changes a by 0.51%, b by 0.15% and c by 0.35%, and the angles too.", "The r²SCAN+U gap changes by −3 meV when squeezed and by +2 meV when stretched, so dE/d ln V is 0.13 eV and dE/dP is −2.5 meV per GPa.", "The least direct gap changes by −5 meV when squeezed and by +4 meV when stretched, so its dE/d ln V is 0.22 eV and its dE/dP is −4.3 meV per GPa.", "The integral of the spin density's size, which is 0.13 μB per atom, changes by −0.09% when squeezed and by +0.08% when stretched, so d ln m/d ln V is 0.04. The net moment doesn't change.", "A slope of under 1 eV in the volume is within the method's error, so even its sign is unsure.", "The remaining notes are on the crystal's structure and ground state.", "The magnetic order is undecided, since the lowest states are too close to rank with confidence.", "The gap depends on the order: in r²SCAN+U and on the same k-points, another state, with opposed spins and no net moment, has a gap that is 0.11 eV wider."]}, "run_times": {"this_property": ["r²SCAN+U relaxation in a fixed cell, 7 runs (40 atoms, 80 k-points, spin-polarised): from 58 s (1 step) to 8.3 min (5 steps) on 16 vCPUs, summing to 29 min.", "r²SCAN+U single point with band energies, 3 runs (40 atoms, 80 k-points, spin-polarised): from 98 s to 3.0 min (both of those: bands at 35 k-points) on 16 vCPUs (Intel Xeon), summing to 6.4 min.", "Together these used 9.5 vCPU-hours."]}}